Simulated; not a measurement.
{"formula": "RuIn3", "space_group": "P4_2/mnm", "property": "relaxed structure and ground state", "method": {"name": "rVV10", "program": "VASP 6.6.1", "in_general": "The crystal is relaxed with density functional theory in VASP, a plane-wave PAW code, using rVV10, a nonlocal van der Waals functional, with spin. DFT starts from a learned potential's guess (PET-MAD or PET-OMat) where that lies near the starting structure, and from the starting structure too where the guess goes far. A few collinear magnetic orders are tried wherever a moment survives, and the relaxation keeps the starting symmetry unless such an order lowers it. All this is at 0 K, for perfectly ordered crystals, without zero-point energy, spin–orbit coupling or a Hubbard U. VASP gives the energies, forces and stresses, and our own optimiser moves the atoms and the cell, with the stress corrected for the finite cutoff."}, "values": {"volume_Å3_per_atom": 23.65, "density_g_per_cm3": 7.82, "formation_energy_eV_per_atom": -0.094, "band_gap_eV": 0.21, "least_direct_gap_eV": 0.53, "magnetic_order": "none"}, "structure": {"cell": {"a": 7.145, "c": 7.413}, "sites": [["Ru", "4f", 0.1554, 0.1554, 0], ["In", "4c", 0, 0.5, 0], ["In", "8j", 0.3444, 0.3444, 0.2627]], "relaxed_in": "rVV10", "starting_structure": "a calculated one from the Materials Project", "before_relaxation": {"space_group": "P4_2/mnm", "cell": {"a": 7.029, "c": 7.314}, "sites": [["Ru", "4f", 0.1559, 0.1559, 0], ["In", "4c", 0, 0.5, 0], ["In", "8j", 0.3447, 0.3447, 0.2635]]}}, "notes_on_the_results": {"notes": ["Relaxed RuIn₃: space group P4_2/mnm, 16 atoms in the primitive cell, 23.65 Å³ per atom, 7.82 g/cm³", "Neighbours: Ru has 8 In (2 at 2.70, 2 at 2.73 and 4 at 2.83 Å) and 1 Ru at 3.14 Å. In1 has 2 Ru at 2.70 Å (180° apart) and 8 In (4 at 3.22 and 4 at 3.33 Å). In2 has 3 Ru (1 at 2.73 and 2 at 2.83 Å) and 6 In at 3.14 to 3.52 Å.", "Formation energy: −0.094 eV per atom, from hcp Ru (space group P6_3/mmc) and fcc In (space group Fm-3m, not its usual form).", "Magnetism: no moments survive from a start with parallel spins.", "Band gap (rVV10): 0.21 eV, indirect, from a point near k = (0.45, 0.45, 0.5) to a point near k = (0.01, 0.01, 0.37). The least direct gap is 0.53 eV, at M. Here k is in the reciprocal axes of the conventional cell."]}, "run_times": {"this_calculation": ["VASP, rVV10 single point, 3 runs (16 atoms): from 73 s (3×3×3 k-mesh, spin-polarised, light settings) to 2.8 min (64 k-points) on 32 vCPUs, summing to 6.5 min.", "The learned potential PET-OMat, finite-difference Hessian to precondition DFT's relaxation (16 atoms): 9 s on 4 vCPUs (Intel Xeon).", "VASP, rVV10 relaxation (16 atoms, 36 k-points, 3 steps): 5.2 min on 32 vCPUs (AMD EPYC).", "VASP, rVV10 single point with band energies (16 atoms, 54 k-points, bands at 135 k-points): 13 min on 32 vCPUs (AMD EPYC).", "Together these used 13 vCPU-hours."]}}